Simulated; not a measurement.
{"formula": "LaMoO4F", "space_group": "P2_1/c", "property": "band gap under pressure", "method": {"name": "r²SCAN, from cells of slightly less and more volume with the shape and atoms relaxed, at 0 K", "program": "dft", "known_error": "In our tests of r²SCAN on nine mostly stiff crystals without moments, the gap's dE/d ln V was on average 1.0 eV from the measured one and its dE/dP 7 meV per GPa, though a soft crystal's error per GPa can be many times that."}, "notes": ["The remaining notes are on the crystal's structure and ground state.", "In a wide-gap oxide of Ti, V, Nb, Ta, Mo or W, the gap in r²SCAN is typically 0 to 15% below the measured edge of absorption, by our tests."], "caution": "Some of these results are doubtful; see the notes after them.", "values": {"gap_slope_with_pressure_meV_per_GPa": 5.9, "gap_slope_with_log_volume_eV": -0.41, "least_direct_gap_slope_with_log_volume_eV": -0.67, "hydrostatic_bulk_modulus_GPa": 70.0}, "structure": {"cell": {"a": 5.408, "b": 12.803, "c": 6.997, "beta": 112.05}, "sites": [["La", "4e", 0.137, 0.0567, 0.2985], ["Mo", "4e", 0.4235, 0.141, 0.8697], ["O", "4e", 0.2014, 0.0677, 0.9571], ["O", "4e", 0.2762, 0.6525, 0.4218], ["O", "4e", 0.3085, 0.2325, 0.29], ["O", "4e", 0.4874, 0.0692, 0.6716], ["F", "4e", 0.0549, 0.598, 0.9619]], "relaxed_in": "r²SCAN", "starting_structure": "a guess, made by putting other elements into another crystal's structure, and relaxing or resizing it with learned potentials"}, "ground_state": {"method": "r²SCAN", "program": "dft", "energy_above_hull_meV_per_atom": 9, "band_gap_eV": 4.38, "magnetic_order": "none"}, "notes_on_the_results": {"notes": ["With 2% less and more volume (steps of 0.02 in ln V), and the shape and atoms relaxed, the pressure changes by +1.45 and −1.35 GPa, which is a bulk modulus of 70.0 GPa. Each 1% of volume changes a by 0.34%, b by 0.33% and c by 0.28%, and the angles too.", "The r²SCAN gap changes by +9 meV when squeezed and by −8 meV when stretched, so dE/d ln V is −0.41 eV and dE/dP is 5.9 meV per GPa.", "The least direct gap changes by +13 meV when squeezed and by −14 meV when stretched, so its dE/d ln V is −0.67 eV and its dE/dP is 9.6 meV per GPa.", "A slope of under 1 eV in the volume is within the method's error, so even its sign is unsure."]}, "run_times": {"this_property": ["r²SCAN relaxation in a fixed cell, 9 runs (28 atoms, 96 k-points): from 29 s (2 steps) to 83 s (5 steps) on 16 vCPUs (Intel Xeon), summing to 8.9 min.", "r²SCAN single point with band energies, 3 runs (28 atoms, 24 k-points, bands at 35 k-points): 16 to 34 s each on 16 vCPUs (Intel Xeon), summing to 77 s.", "Together these used 2.7 vCPU-hours."]}}